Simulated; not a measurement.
{"formula": "CaMgP2O7", "space_group": "P-1", "property": "point defect", "of": {"defect": "interstitial Mg"}, "method": {"name": "r²SCAN supercell at one k-point, searched from several starting structures in PBEsol, corrected for its size, and set against HSE06's band edges", "program": "VASP 6.6.1, with our DFT code for the band edges and the permittivity, and pydefect 0.10.1 for the correction"}, "notes": ["Charges from +2 to 0 were calculated, in a supercell of 88 atoms whose images lie 9.5 Å apart. There, at one mean-value k-point, away from Γ, VASP relaxed seven defect structures with PBEsol, and then, with r²SCAN, the best at each charge that the defect held. A relaxation stops, often at its first step in the second functional, once it is predicted to gain under 4 meV more in the first or 8 meV in the second, and that gain is counted. One that runs out of steps may have up to 50 meV left. The size correction (after Kumagai and Oba) uses a static permittivity of 6.8 to 10.7 by axis.", "Only its likeliest places were calculated, so a lower one may have been missed. Only the nearest neighbours are listed, so longer bonds may be left out. HSE06 often makes so wide a gap too narrow, by a few tenths of an eV or, in the widest, by over 2 eV, so levels may lie further from one edge or both than is given, and one just inside the true gap may be missed. The edges' error also passes into the formation energies of charged states, and of those with a shallow or localised carrier.", "The remaining notes are on the crystal's structure and ground state.", "The gap in r²SCAN is typically 20 to 30% too narrow, by our tests."], "caution": "Some of these results are doubtful; see the notes after them.", "structure": {"cell": {"a": 6.437, "b": 6.531, "c": 6.622, "alpha": 66.14, "beta": 87.03, "gamma": 82.52}, "sites": [["Ca", "2i", 0.14, 0.2313, 0.3203], ["Mg", "2i", 0.3512, 0.4017, 0.7251], ["P", "2i", 0.142, 0.7307, 0.2493], ["P", "2i", 0.3709, 0.8615, 0.8276], ["O", "2i", 0.029, 0.3949, 0.7828], ["O", "2i", 0.066, 0.8838, 0.3631], ["O", "2i", 0.2195, 0.8947, 0.0169], ["O", "2i", 0.2716, 0.7066, 0.7534], ["O", "2i", 0.3283, 0.5542, 0.3646], ["O", "2i", 0.3743, 0.1023, 0.6575], ["O", "2i", 0.4158, 0.244, 0.063]], "relaxed_in": "r²SCAN", "starting_structure": "a guess, made by putting other elements into another crystal's structure, and relaxing or resizing it with learned potentials"}, "values": {"host_band_gap_eV": 7.22, "stable_charges": [2, 0], "further_charges_may_be_stable": true, "transition_levels": [{"charges": "+2/0", "above_valence_band_eV": 5.19, "below_conduction_band_eV": 2.03}], "formation_energy_with_fermi_level_at_valence_band_top_eV": {"+2": -4.24, "+1": 1.22, "0": 6.14}, "formation_energy_with_fermi_level_in_mid_gap_eV": 2.98, "growth_for_these_energies": {"favours_the_defect": "most", "chemical_potentials_from_elements_at_0_K_eV": {"Mg": -3.17}, "in_equilibrium_with": ["elemental P", "solid Mg₂P₂O₇ from the Materials Project", "solid Mg₃(PO₄)₂ from the Materials Project"]}, "opposite_growth": {"chemical_potentials_from_elements_at_0_K_eV": {"Mg": -6.06}, "in_equilibrium_with": ["O₂ gas at 1000 K and 1 bar", "solid Mg₂P₂O₇ from the Materials Project", "solid MgP₂O₆ from the Materials Project"], "adds_to_formation_energy_eV": 2.89}, "capture_of_a_carrier": {"charge_before": 0, "captures": "hole", "zero_phonon_line_eV": 4.92, "relaxation_energy_eV": 3.15, "mean_phonon_energy_meV": null, "huang_rhys_factor": null, "classical_barrier_to_nonradiative_capture_eV": null, "emission_peak_if_radiative_eV": 1.76, "emission_width_at_300_K_eV": 1.1}}, "ground_state": {"method": "r²SCAN", "program": "our DFT code", "energy_above_hull_meV_per_atom": 0, "magnetic_order": "none"}, "notes_on_the_results": {"notes": ["Aligned by the mean electrostatic potential, HSE06's valence-band top lies 0.85 eV below r²SCAN's, and its conduction-band bottom 0.29 eV above r²SCAN's, whose gap is 6.08 eV with the supercell's settings. Unless it is said below, a deep level stays put while those edges move, so its depth changes by that edge's shift.", "The level (+2/0) takes more than one electron at once (negative U), and there the charge +1 lies 0.27 eV higher.", "At a charge of +2, it has 4 O at 1.93 to 2.07 Å, and one Ca atom has moved 1.0 Å away from it. At a charge of 0, it has 5 O at 1.85 to 2.22 Å, and one Ca atom has moved 1.1 Å off its site.", "From its element at 0 K, whatever else that would form, it costs 3.17 eV less.", "At a charge of 0 the defect can capture a hole from the valence-band top, which frees 4.92 eV. The atoms then rearrange, by 16.3 amu^½ Å in mass-weighted distance, and give 3.15 eV to phonons, so the emission peaks at 1.76 eV. Of that relaxation, 0.54 eV is the correction for the cell's size, mostly for the ions' polarisation beyond it. The motion and its forces are only those within the cell. An atom moves by 1.5 Å or more, so that distance is too long if a like site lies nearer. By the forces that set off that motion, the phonons' mean energy is 54 meV, and so the Huang–Rhys factor is 58. That makes the band 0.97 eV wide at half its height in the cold, and 1.10 eV at 300 K. The two states' parabolas cross 0.25 eV up, which is the classical barrier to capture without light. Any error in HSE06's gap passes into these energies. This capture is at the level (+1/0), 4.92 eV above the valence-band top and 2.30 eV below the conduction-band bottom. That isn't among the levels above, since the state at a charge of +1 misses being stable by 0.27 eV where it comes nearest. In that state, with one unpaired electron and 65% of the atoms' spin on one Ca and one Mg, it has 4 O at 1.98 to 2.08 Å, and one Ca atom has moved 1.2 Å away from it. One pair of parabolas doesn't describe so long a move, so the phonons' energy, the Huang–Rhys factor and the barrier can't be trusted. The hole is taken from its band's edge, though by this method it first traps itself in this crystal, by 1.15 eV, which would lower the zero-phonon line by as much. In our tests in GaN, this method's emission peaks were 0.15 to 0.9 eV too low.", "No run was made at a negative charge, since the search stops where PBEsol shows no level of the defect's own for more electrons, so such a state isn't ruled out.", "O₂ is taken as no richer than at 1000 K and 1 bar, and all else is at 0 K. With the Fermi level less than 2.12 eV above the valence-band top its energy is below zero, so it would form until it had pushed the Fermi level back."], "on_the_method": {"known_error": "This sort of defect wasn't checked systematically, but donors' levels deeper than 0.1 eV were 0.4 eV from measured ones on average, and anion vacancies' 0.6 eV; formation energies were 0.5 eV off for Schottky and Frenkel pairs, nearly all in halides, and a like calculation of neutral oxygen vacancies was 0.8 eV off."}}, "run_times": {"this_property": ["Our DFT code, r²SCAN single point (22 atoms, 48 k-points): 14 s on 4 vCPUs (AMD EPYC).", "Our DFT code, HSE06 single point with band energies (22 atoms, 3×3×3 k-mesh, bands at 1 k-point): 82 s on 16 vCPUs (AMD EPYC).", "Our DFT code, r²SCAN single point with band energies (22 atoms, 80 k-points, bands at 4 k-points): 12 s on 16 vCPUs (AMD EPYC).", "Our DFT code, r²SCAN DFPT Γ-point phonons, permittivity and Born charges with their ground state (22 atoms, 48 k-points, further k-points of its own for the field's response): 58 s on 16 vCPUs (AMD EPYC).", "pydefect, finite-size charge corrections, 9 runs: 2 to 3 s each on 4 vCPUs, summing to 22 s.", "Its runs, timed or not, include those on the perfect crystal, and any on an element, but not those behind its hull of competing phases."]}}